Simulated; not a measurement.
{"formula": "Sr2Bi2Ti2OF2", "space_group": "I4/mmm", "property": "vacancy", "of": {"defect": "Sr vacancy", "charge": 0}, "method": {"name": "r²SCAN supercell, relaxed in a fixed cell", "program": "dft", "known_error": "In 25 pure metals the vacancy's energy was 0.3 eV from the measured one on average and up to 1.1 eV off; no alloy or metallic compound was checked, and of magnetic compounds only two oxides, whose O vacancies were 0.3 and 0.9 eV too high."}, "notes": ["It is in an antiferromagnetic supercell of 72 atoms that repeats every 11.7 Å.", "In the compound the chemical potential of Sr is at most its element's, and wherever it is lower, the vacancy costs less by as much.", "The values leave out spin–orbit coupling.", "The remaining notes are on the crystal's structure and ground state.", "Without a U, r²SCAN can turn an insulating oxide or halide with moments into a metal.", "r²SCAN can give a metal moments that are too large, or that the real one lacks, and can choose the wrong order."], "caution": "The crystal's structure or ground state is in some doubt; see the notes after the results.", "values": {"formation_energy_with_its_atom_put_in_its_element_eV": 3.39, "the_same_with_no_atom_moved_eV": 4.26, "element_as": "fcc Sr (space group Fm-3m, ferromagnetic in r²SCAN, unlike the real metal; the moments lower that metal by about 8 meV per Sr atom)", "change_of_net_moment_muB": 0.0}, "structure": {"cell": {"a": 4.135, "c": 21.483}, "sites": [["Sr", "4e", 0, 0, 0.1856], ["Bi", "4e", 0, 0, 0.4022], ["Ti", "4c", 0, 0.5, 0], ["O", "2a", 0, 0, 0], ["F", "4d", 0, 0.5, 0.25]], "relaxed_in": "r²SCAN", "starting_structure": "a calculated one from the Materials Project"}, "ground_state": {"method": "r²SCAN", "program": "dft", "energy_above_hull_meV_per_atom": 0, "magnetic_order": "antiferromagnetic"}, "notes_on_the_results": {"notes": ["A magnetic order or a slight distortion makes its Sr atoms unlike, and this is the cheapest that was calculated.", "Relaxing moves the nearest atoms: 4 F by 0.24 Å outwards.", "A learned potential (PET-OMat) gave DFT its first guesses, and found no other low minimum by pushing the atoms around this vacancy. Also relaxed: another Sr, at the same energy (its largest move is F's 0.25 Å).", "The remaining notes are on the crystal's structure and ground state.", "In its magnetic order, a distortion strains the crystal by up to 0.8% and shifts atoms by up to 0.06 Å, which is averaged out in the structure that is given.", "Spin–orbit coupling takes the ground state's density of states at the Fermi level from 0.06 to 0.01 per eV per atom."]}, "run_times": {"this_property": ["The learned potential PET-OMat, relaxations of a supercell with a vacancy (71 atoms, 2 defect positions): 45 s on 16 vCPUs (AMD EPYC).", "r²SCAN relaxation in a fixed cell, 3 runs (18 k-points, spin-polarised): from 3.6 min (72 atoms, 6 steps) to 4.0 min (71 atoms, 6 steps) on 16 vCPUs (AMD EPYC), summing to 12 min.", "r²SCAN single point, 4 runs (spin-polarised): from 36 s (18 atoms, 72 k-points) to 3.0 min (71 atoms, 18 k-points) on 16 vCPUs (AMD EPYC), summing to 9.1 min.", "r²SCAN single point, 2 runs (71 atoms, 120 k-points, spin-polarised): 8.9 to 9.9 min each on 32 vCPUs (AMD EPYC).", "Together these used 16 vCPU-hours.", "Its runs, timed or not, include those on the perfect crystal, but not any shared ones behind its element's energy."]}}